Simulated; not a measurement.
{"formula": "Zr5ZnSn3", "space_group": "P6_3/mcm", "property": "vacancy", "of": {"defect": "Sn vacancy", "ends_as": "Zn on Sn's site beside a vacancy of Zn", "charge": 0}, "method": {"name": "r²SCAN supercell, relaxed in a fixed cell", "program": "dft", "known_error": "In 25 pure metals the vacancy's energy was 0.3 eV from the measured one on average and up to 1.1 eV off; no alloy or metallic compound was checked, and of magnetic compounds only two oxides, whose O vacancies were 0.3 and 0.9 eV too high."}, "notes": ["It is in a supercell of 54 atoms that repeats every 10.5 Å.", "In the compound the chemical potential of Sn is at most its element's, and wherever it is lower, the vacancy costs less by as much.", "The values leave out spin–orbit coupling."], "structure": {"cell": {"a": 8.674, "c": 5.889}, "sites": [["Zr", "4d", "1/3", "2/3", 0], ["Zr", "6g", 0.2663, 0, 0.25], ["Zn", "2b", 0, 0, 0], ["Sn", "6g", 0.6148, 0, 0.25]], "relaxed_in": "r²SCAN", "starting_structure": "a calculated one from the Materials Project"}, "values": {"formation_energy_with_its_atom_put_in_its_element_eV": 2.52, "the_same_with_no_atom_moved_eV": 4.18, "element_as": "grey Sn (space group Fd-3m)", "change_of_net_moment_muB": 0.0}, "ground_state": {"method": "r²SCAN", "program": "dft", "energy_above_hull_meV_per_atom": 0, "magnetic_order": "none"}, "notes_on_the_results": {"notes": ["Relaxing moves the nearest atoms: 9 Zr by 0.08 Å inwards on average; 2 Sn by under 0.01 Å on average. One Zn atom moves into the empty site and leaves its own, so the defect is an antisite beside a vacancy of Zn. The distances that shorten by 0.4 Å or more, to under 3.6 Å, are 1 Zn–Zr from 6.53 to 2.91 Å, 3 Zn–Zr from 5.00 to 3.03 Å, 2 Zn–Zr from 5.81 to 3.05 Å and 1 Sn–Zn from 5.53 to 3.50 Å.", "A learned potential (PET-OMat) gave DFT its first guess, and found no other low minimum by pushing the atoms around this vacancy. The potential also relaxed nearby atoms of other elements into the empty site. Only its lowest result was a further starting structure for DFT, with one Zn moved in from 3.7 Å away. That led to the lowest form. A form with the site still empty could persist behind a barrier, which wasn't calculated. Such a search can miss a still lower form. Also relaxed: the same site from its first guess, 1.57 eV higher (its largest move is Zr's 0.10 Å)."]}, "run_times": {"this_property": ["The learned potential PET-OMat, relaxations of a supercell with a vacancy (53 atoms, 1 defect position): 28 s on 16 vCPUs (Intel Xeon).", "r²SCAN relaxation in a fixed cell (53 atoms, 3×3×3 k-mesh, 4 steps): 72 s on 16 vCPUs (AMD EPYC).", "r²SCAN single point, 5 runs: from 18 s (18 atoms, 384 k-points) to 7.2 min (53 atoms, 3×3×3 k-mesh, spin-polarised) on 16 vCPUs (AMD EPYC), summing to 17 min.", "r²SCAN single point (18 atoms, 81 k-points): 16 s on 4 vCPUs (AMD EPYC).", "r²SCAN relaxation in a fixed cell, 2 runs (3×3×3 k-mesh): 72 s (53 atoms, 6 steps) and 1.8 min (54 atoms, 4 steps) on 16 vCPUs (Intel Xeon).", "r²SCAN single point, 3 runs (53 atoms): from 2.5 min to 3.4 min (both of those: 3×3×3 k-mesh, spin-polarised) on 16 vCPUs (Intel Xeon), summing to 9.1 min.", "Together these used 8.3 vCPU-hours.", "Its runs, timed or not, include those on the perfect crystal, but not any shared ones behind its element's energy.", "Besides those, the learned potential PET-OMat, relaxations with an atom of another element moved into the empty site: 8 min on 16 vCPUs (AMD EPYC), for 64 vacancies at once."]}}